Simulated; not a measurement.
{"formula": "YCuSi", "space_group": "P6_3/mmc", "property": "shifts of the vibrations at Γ with pressure", "method": {"name": "harmonic modes at Γ, from force constants by perturbation theory in r²SCAN, in cells with 2% less and more volume, with the shape and atoms relaxed", "program": "Our DFT code, with our own scripts for the modes and their slopes", "known_error": "In our only test on a metal, Sb, the slope was nearly twice the measured one, while in 14 insulators without moments, half of 62 measured slopes, all under 10 cm⁻¹ per GPa, were met within 0.4."}, "notes": ["A Grüneisen parameter is −d ln ν/d ln V, and a slope is that times the frequency over the bulk modulus, both at zero pressure and 0 K.", "In our tests, two codes' Grüneisen parameters differed by up to 0.15 for lines above 170 cm⁻¹, and mostly by up to 0.4 for those from 90 to 150, and none under 90 was compared. For a line near 90 cm⁻¹ that pressure softens fast, they were −5.9 and −4.4.", "In our tests on 20 non-magnetic metals in r²SCAN, 1.5 times the k-points along each axis changed the highest line's Grüneisen parameter by 3% or less in 18, and by 10 and 14% in the other two.", "The k-points can move a metal's low modes far: in our tests a denser mesh raised one by half in one metal, and made a large imaginary one real in another."], "caution": "Some of these results are doubtful; see the notes after them.", "values": {"highest_mode_slope_cm-1_per_GPa": 5.2, "highest_mode_gruneisen_parameter": 1.52, "least_gruneisen_parameter_of_modes_from_50_cm-1": -2.5, "modes": [{"frequency_cm-1": 97, "symmetry": "A2u", "allowed_in": "infrared", "gruneisen_parameter": -2.5, "slope_cm-1_per_GPa": -2.5, "kinetic_energy_and_motion": "Cu 61%, Si 25%"}, {"frequency_cm-1": 115, "symmetry": "B1g", "allowed_in": "neither Raman nor infrared", "gruneisen_parameter": 0.7, "slope_cm-1_per_GPa": 0.8, "kinetic_energy_and_motion": "Cu 100%"}, {"frequency_cm-1": 120, "symmetry": "E2g", "allowed_in": "Raman", "gruneisen_parameter": 2.2, "slope_cm-1_per_GPa": 2.7, "kinetic_energy_and_motion": "Cu 80%, Si 20%"}, {"frequency_cm-1": 129, "symmetry": "E2u", "allowed_in": "neither Raman nor infrared", "gruneisen_parameter": 2.0, "slope_cm-1_per_GPa": 2.7, "kinetic_energy_and_motion": "Y 100%"}, {"frequency_cm-1": 163, "symmetry": "E1u", "allowed_in": "infrared", "gruneisen_parameter": 2.3, "slope_cm-1_per_GPa": 3.9, "kinetic_energy_and_motion": "Y 49%, Cu 46%"}, {"frequency_cm-1": 181, "symmetry": "A2u", "allowed_in": "infrared", "gruneisen_parameter": 1.81, "slope_cm-1_per_GPa": 3.4, "kinetic_energy_and_motion": "Si 59%, Y 37%"}, {"frequency_cm-1": 183, "symmetry": "B2u", "allowed_in": "neither Raman nor infrared", "gruneisen_parameter": 1.86, "slope_cm-1_per_GPa": 3.5, "kinetic_energy_and_motion": "Y 100%"}, {"frequency_cm-1": 237, "symmetry": "B1g", "allowed_in": "neither Raman nor infrared", "gruneisen_parameter": 0.88, "slope_cm-1_per_GPa": 2.1, "kinetic_energy_and_motion": "Si 100%"}, {"frequency_cm-1": 322, "symmetry": "E1u", "allowed_in": "infrared", "gruneisen_parameter": 1.53, "slope_cm-1_per_GPa": 5.1, "kinetic_energy_and_motion": "Si 79%, Cu 19%; stretches Cu–Si"}, {"frequency_cm-1": 334, "symmetry": "E2g", "allowed_in": "Raman", "gruneisen_parameter": 1.52, "slope_cm-1_per_GPa": 5.2, "kinetic_energy_and_motion": "Si 80%, Cu 20%; stretches Cu–Si"}], "bulk_modulus_GPa": 97, "percent_change_of_axes_for_1_percent_of_volume": {"a": 0.2, "c": 0.61}}, "structure": {"cell": {"a": 4.098, "c": 7.678}, "sites": [["Y", "2a", 0, 0, 0], ["Cu", "2c", "1/3", "2/3", 0.25], ["Si", "2d", "1/3", "2/3", 0.75]], "relaxed_in": "r²SCAN", "starting_structure": "a measured one from the Crystallography Open Database"}, "ground_state": {"method": "r²SCAN", "program": "our DFT code", "energy_above_hull_meV_per_atom": 0, "magnetic_order": "none"}, "notes_on_the_results": {"notes": ["If it's really a metal, free electrons largely hide the infrared lines.", "A separate calculation of its harmonic spectrum, by frozen waves, found no imaginary mode at its own wavevectors.", "The remaining notes are on the crystal's structure and ground state.", "An estimate puts this formula's other structure higher. It rests on a stored DFT result in ABINIT's r²SCAN, shifted by a fit to the scale of our DFT code's r²SCAN. Only the shift depends on a structure that a learned potential relaxed."]}, "run_times": {"this_property": ["Our DFT code, r²SCAN relaxation in a fixed cell, 3 runs (6 atoms, 1,008 k-points, 1 step): 6 s each on 4 vCPUs (AMD EPYC), summing to 18 s.", "Our DFT code, r²SCAN relaxation in a fixed cell, 2 runs (6 atoms, 1,008 k-points, 1 step): 5 to 6 s each on 16 vCPUs (AMD EPYC).", "Our DFT code, r²SCAN DFPT Γ-point phonons with their ground state, 3 runs (6 atoms, 1,008 k-points): 2.7 to 3.1 min each on 16 vCPUs (AMD EPYC), summing to 8.8 min.", "Together these used 2.4 vCPU-hours."]}}